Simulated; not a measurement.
{"title": "Co-reactant's ligand exchange, on α-cristobalite SiO₂(101) with 4.9 single silanols per nm²: first Sn(tBu)(NMe₂)₃ binds at O–H and loses NMe₂ as HNMe₂; and in this step H₂O replaces the grafted group's NMe₂ with OH, releasing HNMe₂", "sort": "co-reactant's ligand exchange", "process": "Steps of this sort occur in a co-reactant's half-cycle of atomic layer deposition. These molecules and this surface are one of many combinations that were calculated for comparison, and need not be a working process.", "equation": "O–Sn(tBu)(NMe₂)₂* + H₂O → O–Sn(tBu)(NMe₂)(OH)* + HNMe₂", "notation": "A star marks what is bound to the surface. The atoms before a grafted atom count the surface's hydrogens that its ligands have taken, and it may be bonded to more. tBu is tert-butyl and NMe₂ is dimethylamido.", "surface": "α-cristobalite SiO₂(101) with 4.9 single silanols per nm², carrying the product of O–H* + Sn(tBu)(NMe₂)₃ → O–Sn(tBu)(NMe₂)₂* + HNMe₂. Its Sn atom is bonded to one O of the face's own", "molecules": ["Sn(tBu)(NMe₂)₃, (tert-butyl)tris(dimethylamido)tin", "H₂O, water", "HNMe₂, dimethylamine"], "series": [{"series": "on several surfaces: first Sn(tBu)(NMe₂)₃ binds at X–H and loses NMe₂ as HNMe₂; and in this step H₂O replaces the grafted group's NMe₂ with OH, releasing HNMe₂", "what_changes": "the surface", "here": "α-cristobalite SiO₂(101) with 4.9 single silanols per nm²"}, {"series": "on α-cristobalite SiO₂(101) with 4.9 single silanols per nm²: first a precursor of Sn binds at O–H and loses NMe₂ as HNMe₂; and in this step H₂O replaces the grafted group's NMe₂ with OH, releasing HNMe₂", "what_changes": "the rest of the precursor", "here": "Sn(tBu)(NMe₂)₃"}, {"series": "on α-cristobalite SiO₂(101) with 4.9 single silanols per nm²: first Sn(tBu)(NMe₂)₃ binds at O–H and loses NMe₂ as HNMe₂; and in this step H₂O replaces the grafted group's L with OH, releasing HL", "what_changes": "which ligand L reacts", "here": "NMe₂"}, {"series": "on α-cristobalite SiO₂(101) with 4.9 single silanols per nm²: first Sn(tBu)(NMe₂)₃ binds at O–H and loses NMe₂ as HNMe₂; and in this step HY replaces the grafted group's NMe₂ with Y, releasing HNMe₂", "what_changes": "the molecule HY", "here": "H₂O"}, {"series": "on α-cristobalite SiO₂(101) with 4.9 single silanols per nm²: first Sn(tBu)(NMe₂)₃ binds at O–H and loses NMe₂ as HNMe₂; and in this step H₂O replaces the grafted group's NMe₂ with OH, releasing HNMe₂, with or without a helper, whose own adsorption counts in energies from the gas", "what_changes": "the helping molecule", "here": "none"}], "method": {"slab": "The slab was cut from the bulk crystal, with two sheets of tetrahedra. Its lowest layers are held at the bulk's places, and their cut bonds are capped with H. Its top was annealed with the learned potential PET-MAD-S 1.6, and r²SCAN+rVV10 then chose among several forms. The cell has r²SCAN+rVV10's own lattice constants. For this record DFT relaxed all but the 40 held atoms of the slab's 143 (SnSi₃₂C₈H₃₆N₂O₆₄), in a periodic cell of 12.86 by 12.86 Å at 99° (1.63 nm²) that is 25 Å high. Any DFT that went into making the slab beforehand, as for its lattice constants, was done in our DFT code, another plane-wave PAW code.", "dft": "Plane-wave PAW DFT in VASP 6.6.1, with a cutoff of 500 eV, the Γ point alone, Gaussian smearing of 0.01 eV and a dipole correction. Each gas is one molecule in a box, at the same cutoff. The PAW datasets are VASP's C_GW_new, H_GW, N_GW_new, O_GW_new, Si and Sn_d, whose projectors are applied in real space on slabs. Structures were converged on r²SCAN+rVV10's own forces, to 0.03 eV/Å unless a doubt says otherwise, by our optimiser, in which a learned potential only chooses the next point. Each energy is then a single point from a fresh start, with its total moment held at a whole number. Where a closed shell on a slab had orbitals that polarise easily, or a narrow gap, a start with opposed moments was tried too, and a triplet if that won, if the gap was narrow or, in r²SCAN+rVV10, if one atom had filled and empty levels close together. A molecule with a small gap was tried at other total moments. Other methods began from r²SCAN+rVV10's moments, and on a slab kept an open shell's total. The lowest state is given, and that search can miss a lower one. The values in HSE06-D3(BJ), rev-vdW-DF2 and RPBE are such single points on r²SCAN+rVV10's structures, and not those methods' own minima or saddles. RPBE has no dispersion term, so can put a state that dispersion binds, as it does a large adsorbed molecule, far too high. Short launches in RPBE start each run, seed its spins, and print the charges of r²SCAN+rVV10's orbitals, which they then hold still. Their energies and forces, of which VASP can warn, aren't used.", "search": "Paths were searched with the potential PET-MAD (PET-MAD-S 1.6, learned from r²SCAN without spin), with D3(BJ) added. From 6 choices of reacting atoms it relaxed 217 poses with the bonds half made, tried to climb from 32 of them to saddles, and drove the bonds from 20 other starts, and found 46 paths, repeats included. The choices were of these sorts: at the grafted Sn, with the molecule's hydrogen going straight to the NMe₂; at the grafted Sn, with the molecule's proton passed on by an OH bonded to one Si. A second learned potential made 156 further searches for saddles and relaxed 200 poses of the adsorbed gas. 4 of the lowest paths were then tried in DFT. The record gives one that runs downhill from the gas if there is one, and otherwise the lowest, preferring those without side reactions. Each saddle has a negative curvature in DFT, and was followed down on both sides. A lower path, or another reaction altogether, may exist. Any barrier between the gas and the path's start wasn't searched for in DFT.", "clusters": "A value “on a cluster” is the slab's in HSE06-D3(BJ), plus the named method's less HSE06-D3(BJ)'s on C3H18N2O3SiSn, which is cut from each structure around the reacting atoms, with H on its 9 cut bonds. A gas is its own cluster. Those runs are PySCF's, all-electron and scalar-relativistic (X2C), with density fitting and no counterpoise correction. The functionals are in x2c-TZVPPall with added diffuse functions, and the VV10 and rVV10 terms are evaluated on densities that were converged without them. CCSD(T) is on restricted Hartree–Fock orbitals in x2c-TZVPPall, with a frozen core, and without the empty natural orbitals that MP2 and HSE06 hardly fill. MP2 adds those orbitals and the step to x2c-QZVPPall with diffuse functions, without extrapolating. Whatever the cluster leaves out, such as most of a molecule's binding by dispersion, stays the hybrid's. As a test of the cut, the change from r²SCAN+rVV10 to HSE06-D3(BJ) in the barrier differs by 0.01 eV between cluster and slab, or 6% of that value. In six other cases, ωB97M-V's values on a cluster lay a mean 0.07 eV (6%) from its values on the whole slab in our DFT code, mostly binding more, and 0.19 eV (25%) for one adsorption.", "zero_point_terms": "They are harmonic, from the vibrations of 19 atoms at and around the reacting bonds, with all the others held. Each is for r²SCAN+rVV10's own states, and needn't suit a method whose value is between others. DFT's are from central differences of 0.03 Å, which soften the turning of an X–H, so that a free H₂'s or HF's reads up to about 200i cm⁻¹. "}, "known_errors": ["This sort of step missed our check against measurements. Against 4 measured apparent activation energies, of silanes with silica's OH and of water with Al–CH₃, with zero-point terms added, r²SCAN+rVV10 was off by 0.27 eV on average (31% of their mean size), and too low in 2. On the same structures the error was 0.26 eV (30%) in HSE06-D3(BJ), 0.28 eV (33%) in rev-vdW-DF2, 0.48 eV (56%) in RPBE. Of 5 differences over 0.3 eV between those cases, r²SCAN+rVV10 had the right sign in 3, and was off by 0.45 eV (55%) on average. One reference was measured in supercritical CO₂, and one is our slope through two measured rates. No barrier of a metal precursor, or on a nitride, was checked. As a rough test of energies, one molecule's ligand exchanges in r²SCAN+rVV10 released this share of a whole cycle's measured heat, which includes the film's condensation: 72% for Al₂O₃. These checks, and any counts of repeated searches, are from calculations in our DFT code, another code. On our DFT code's structures for 81 cases, VASP's barriers and energies differed from that code's by a mean 0.016 eV in r²SCAN+rVV10 (1.4% of their mean size), by 0.009 eV or less in HSE06-D3(BJ) and RPBE (under 1%), and by 0.031 eV in rev-vdW-DF2 (3%). In the 38 quickest of 64 cases that were repeated whole, r²SCAN+rVV10's values differed by a median 0.013 eV (1%). But three of those searches ended with another path or site, and had values up to fourfold, or 1.5 eV, apart.", "In 97 random steps of this kind, searched with one potential, a second search with twice the tries found a path more than 0.1 eV lower, or one with no barrier, in 16, where barriers averaged 0.9 eV. Three slower ones hadn't ended, and neither search can find a mechanism that wasn't among its routes.", "In our DFT code, a finer k-mesh moved barriers and reaction energies by under 0.01 eV on average (under 1%), and by 0.17 eV at most.", "Energies are electronic ones, extrapolated to no smearing, with no zero-point, thermal or entropy terms and no spin–orbit coupling. They hold for this slab and coverage, and the slab's size wasn't varied for this case."], "reacting_bonds": {"site_and_mechanism": "at the grafted Sn, with the molecule's proton passed on by an OH bonded to one Si", "bonds_to_form": ["Sn112–O144", "H145–O106", "H109–N127"], "bonds_to_break": ["O144–H145", "O106–H109"], "bonds_free_to_break_or_stay": ["Sn112–N127"]}, "outcome": "One saddle was found on the path. The path's largest rise is from the path's end to the products apart.", "values": [{"quantity": "barrier", "definition": "The energy of the saddle less that of the adsorbed complex. The path itself starts 0.22 eV above the latter, and no barrier between those two was calculated.", "eV": {"r²SCAN+rVV10": 0.22, "CCSD(T) on a cluster": 0.4, "HSE06-D3(BJ)": 0.37, "rev-vdW-DF2": 0.28, "RPBE": 0.38, "ωB97M-V on a cluster": 0.33}, "agreement": "The slab's 3 methods with dispersion span 0.15 eV, or 68% of r²SCAN+rVV10's value.", "zero_point_term_to_add_eV": {"r²SCAN+rVV10": -0.02}}, {"quantity": "saddle's energy from the gas", "definition": "The energy of the saddle less that of the reactants apart. It's negative where the saddle lies below the gas's level.", "eV": {"r²SCAN+rVV10": -0.52, "CCSD(T) on a cluster": -0.27, "HSE06-D3(BJ)": -0.33, "rev-vdW-DF2": -0.39, "RPBE": 0.1, "ωB97M-V on a cluster": -0.34}, "agreement": "The slab's 3 methods with dispersion agree on the sign, and span 0.19 eV, or 37% of r²SCAN+rVV10's value. RPBE, without dispersion, has the opposite sign to r²SCAN+rVV10.", "zero_point_term_to_add_eV": {"r²SCAN+rVV10": 0.07}}, {"quantity": "reverse barrier", "definition": "The energy of the saddle less that of the path's end.", "eV": {"r²SCAN+rVV10": 0.29, "CCSD(T) on a cluster": 0.31, "HSE06-D3(BJ)": 0.25, "rev-vdW-DF2": 0.24, "RPBE": 0.31, "ωB97M-V on a cluster": 0.3}, "agreement": "The slab's 3 methods with dispersion span 0.05 eV, or 17% of r²SCAN+rVV10's value.", "zero_point_term_to_add_eV": {"r²SCAN+rVV10": -0.12}}, {"quantity": "largest rise", "definition": "Each method's own largest rise from one state to a later one, between the reactants and the products, among the states that it calculated. In r²SCAN+rVV10 it's from the path's end to the products apart.", "eV": {"r²SCAN+rVV10": 0.73, "CCSD(T) on a cluster": 0.67, "HSE06-D3(BJ)": 0.67, "rev-vdW-DF2": 0.66, "RPBE": 0.38, "ωB97M-V on a cluster": 0.6}, "agreement": "The slab's 3 methods with dispersion span 0.07 eV, or 10% of r²SCAN+rVV10's value.", "zero_point_term_to_add_eV": {"r²SCAN+rVV10": -0.1}}, {"quantity": "adsorption energy", "definition": "The energy of the adsorbed complex less that of the reactants apart. It's negative where the gas binds, before it reacts. Only places near the reacting sites were searched.", "eV": {"r²SCAN+rVV10": -0.74, "CCSD(T) on a cluster": -0.67, "HSE06-D3(BJ)": -0.7, "rev-vdW-DF2": -0.67, "RPBE": -0.28, "ωB97M-V on a cluster": -0.67}, "agreement": "The slab's 3 methods with dispersion agree on the sign, and span 0.07 eV, or 9% of r²SCAN+rVV10's value. RPBE, without dispersion, has the same sign as r²SCAN+rVV10.", "zero_point_term_to_add_eV": {"r²SCAN+rVV10": 0.09}}, {"quantity": "reaction energy", "definition": "The energy of the products apart less that of the reactants apart. It's negative where the step releases energy. The surface after was relaxed from this path's end, and may not be in its lowest form.", "eV": {"r²SCAN+rVV10": -0.08, "CCSD(T) on a cluster": 0.0, "HSE06-D3(BJ)": -0.03, "rev-vdW-DF2": -0.01, "RPBE": -0.57, "ωB97M-V on a cluster": -0.07}, "agreement": "The slab's 3 methods with dispersion agree on the sign, and span 0.07 eV. RPBE, without dispersion, has the same sign as r²SCAN+rVV10.", "zero_point_term_to_add_eV": {"r²SCAN+rVV10": 0.08}}, {"quantity": "reaction energy to the lowest product found", "definition": "The same equation's energy, to the lowest product of a separate search over sites and conformers, which a learned potential proposed and DFT relaxed. No path to that product was calculated. This case's series take this value. Its route or site, before it relaxed: at the grafted Sn, with the molecule's hydrogen going straight to the NMe₂. In it Sn112 is bonded to O98, O144, N136 and C114; O144 is bonded to H146 and Sn112.", "eV": {"r²SCAN+rVV10": -0.35, "HSE06-D3(BJ)": -0.28, "rev-vdW-DF2": -0.27, "RPBE": -0.78}, "agreement": "The slab's 3 methods with dispersion agree on the sign, and span 0.08 eV, or 23% of r²SCAN+rVV10's value. RPBE, without dispersion, has the same sign as r²SCAN+rVV10."}, {"quantity": "reaction energy before anything leaves", "definition": "The energy of the path's end less that of the reactants apart.", "eV": {"r²SCAN+rVV10": -0.81, "CCSD(T) on a cluster": -0.58, "HSE06-D3(BJ)": -0.59, "rev-vdW-DF2": -0.63, "RPBE": -0.22, "ωB97M-V on a cluster": -0.64}, "agreement": "The slab's 3 methods with dispersion agree on the sign, and span 0.22 eV, or 27% of r²SCAN+rVV10's value. RPBE, without dispersion, has the same sign as r²SCAN+rVV10.", "zero_point_term_to_add_eV": {"r²SCAN+rVV10": 0.19}}, {"quantity": "desorption energy of what leaves", "definition": "The energy of the products apart less that of the path's end. It includes the surface's relaxation afterwards, and no barrier to it was searched for.", "eV": {"r²SCAN+rVV10": 0.73, "CCSD(T) on a cluster": 0.58, "HSE06-D3(BJ)": 0.56, "rev-vdW-DF2": 0.61, "RPBE": -0.35, "ωB97M-V on a cluster": 0.57}, "agreement": "The slab's 3 methods with dispersion agree on the sign, and span 0.17 eV, or 23% of r²SCAN+rVV10's value. RPBE, without dispersion, has the opposite sign to r²SCAN+rVV10.", "zero_point_term_to_add_eV": {"r²SCAN+rVV10": -0.1}}], "rate_constants": {"about": "log₁₀ of rates in s⁻¹ over one saddle at one site, by harmonic transition-state theory. Each takes its method's energies, and r²SCAN+rVV10's quantum vibrations of the atoms that the zero-point terms cover, with those under 50 cm⁻¹ raised to that. The spread is that of the methods with dispersion. It isn't the whole error, since tunnelling, other paths, anharmonic motion and the other atoms' entropy are left out. None is given where a barrier is too low for the theory, or from a molecule that the method binds by under 3kT. They haven't been checked against measurements, and aren't rates of growth or etching.", "tables": [{"of": "From the gas over the saddle. It's for a free site and an ideal gas at 1 Torr, and holds while adsorbed molecules mostly desorb again. None is given where they would mostly fill the site. The products lie above this saddle, so the whole step can be far slower.", "rates": [{"celsius": 100, "log10_per_second": {"r²SCAN+rVV10": null, "CCSD(T) on a cluster": 4.9, "HSE06-D3(BJ)": null, "rev-vdW-DF2": null, "RPBE": -0.1, "ωB97M-V on a cluster": null}}, {"celsius": 200, "log10_per_second": {"r²SCAN+rVV10": null, "CCSD(T) on a cluster": 4.2, "HSE06-D3(BJ)": 4.8, "rev-vdW-DF2": null, "RPBE": 0.2, "ωB97M-V on a cluster": 4.9}}, {"celsius": 300, "log10_per_second": {"r²SCAN+rVV10": null, "CCSD(T) on a cluster": 3.7, "HSE06-D3(BJ)": 4.3, "rev-vdW-DF2": 4.7, "RPBE": 0.5, "ωB97M-V on a cluster": 4.3}}, {"celsius": 400, "log10_per_second": {"r²SCAN+rVV10": null, "CCSD(T) on a cluster": 3.4, "HSE06-D3(BJ)": 3.9, "rev-vdW-DF2": 4.3, "RPBE": 0.7, "ωB97M-V on a cluster": 3.9}}]}, {"of": "From the adsorbed complex over the saddle. The molecule can desorb instead, so this doesn't rank gases by how readily they react. The products lie above this saddle, so the whole step can be far slower.", "rates": [{"celsius": 100, "log10_per_second": {"r²SCAN+rVV10": 9.2, "CCSD(T) on a cluster": 6.8, "HSE06-D3(BJ)": 7.2, "rev-vdW-DF2": 8.4, "RPBE": 7.1, "ωB97M-V on a cluster": 7.7}, "spread_in_decades": 2.4}, {"celsius": 200, "log10_per_second": {"r²SCAN+rVV10": 9.8, "CCSD(T) on a cluster": 7.9, "HSE06-D3(BJ)": 8.2, "rev-vdW-DF2": 9.1, "RPBE": 8.1, "ωB97M-V on a cluster": 8.5}, "spread_in_decades": 1.9}, {"celsius": 300, "log10_per_second": {"r²SCAN+rVV10": 10.1, "CCSD(T) on a cluster": 8.5, "HSE06-D3(BJ)": 8.8, "rev-vdW-DF2": 9.6, "RPBE": 8.7, "ωB97M-V on a cluster": 9.1}, "spread_in_decades": 1.6}, {"celsius": 400, "log10_per_second": {"r²SCAN+rVV10": 10.3, "CCSD(T) on a cluster": 9.0, "HSE06-D3(BJ)": 9.2, "rev-vdW-DF2": 9.9, "RPBE": 9.1, "ωB97M-V on a cluster": 9.5}, "spread_in_decades": 1.3}]}, {"of": "Backwards from the path's end over the saddle. The molecule can desorb instead, so this doesn't rank gases by how readily they react.", "rates": [{"celsius": 100, "log10_per_second": {"r²SCAN+rVV10": 10.1, "CCSD(T) on a cluster": 9.8, "HSE06-D3(BJ)": 10.6, "rev-vdW-DF2": 10.8, "RPBE": null, "ωB97M-V on a cluster": 10.0}, "spread_in_decades": 1.0}, {"celsius": 200, "log10_per_second": {"r²SCAN+rVV10": 10.7, "CCSD(T) on a cluster": 10.4, "HSE06-D3(BJ)": 11.1, "rev-vdW-DF2": 11.2, "RPBE": null, "ωB97M-V on a cluster": 10.5}, "spread_in_decades": 0.8}, {"celsius": 300, "log10_per_second": {"r²SCAN+rVV10": 11.0, "CCSD(T) on a cluster": 10.8, "HSE06-D3(BJ)": 11.4, "rev-vdW-DF2": 11.5, "RPBE": null, "ωB97M-V on a cluster": 10.9}, "spread_in_decades": 0.7}, {"celsius": 400, "log10_per_second": {"r²SCAN+rVV10": 11.3, "CCSD(T) on a cluster": 11.1, "HSE06-D3(BJ)": 11.6, "rev-vdW-DF2": 11.7, "RPBE": null, "ωB97M-V on a cluster": 11.2}, "spread_in_decades": 0.6}]}]}, "notes": ["HSE06-D3(BJ)'s exact exchange is on VASP's coarser grid (PRECFOCK = Fast). "], "states": {"about": "All of these are r²SCAN+rVV10's, unless a key names another method. An atom's number is its place in the cell, and a bonded neighbour is any atom within about 1.3 times the sum of the covalent radii, which at a saddle can be a mere contact. Energies count from the surface before the step, with any arriving gas far away. An imaginary wavenumber is from DFT's curvature along a direction that the optimiser's model gave, so its size is roughly a lower limit. Stiff vibrations are the harmonic ones above 1300 cm⁻¹, of the atoms around the reacting bonds alone. A slab's gap and edges are those of the whole thin slab at its k-points, surface states and underside included, so they aren't the material's own. Where a molecule has no bound empty level, its LUMO is a state of its box. The dipole is the whole cell's, and is positive where its positive end is on top. Bader's charges are from VASP's smooth valence density, in basins that critic2 found, and in tests lay up to 0.23 e from those of our DFT code (about 6% of Si's, and 10% of H's). ", "in_order": [{"state": "the surface before the step", "is": "a minimum", "lengths_Å": {"H109–N127": 1.65, "O106–H109": 1.01, "Sn112–N127": 2.07}, "bonded_neighbours_Å": {"O106": "H109 1.01, Si82 1.61", "H109": "O106 1.01", "Sn112": "O98 1.97, N136 2.07, N127 2.07, C114 2.20", "N127": "C126 1.46, C128 1.47, Sn112 2.07"}, "bader_charges_e": {"O106": -1.51, "H109": 0.66, "Sn112": 1.93, "N127": -1.26}, "gap_eV": {"r²SCAN+rVV10": 3.95, "HSE06-D3(BJ)": 4.94}, "band_edges_from_the_vacuum_eV": {"r²SCAN+rVV10": {"highest_filled": -5.4, "lowest_empty": -1.45}, "HSE06-D3(BJ)": {"highest_filled": -6.05, "lowest_empty": -1.11}}, "dipole_e_Å": 0.89}, {"state": "the arriving gas", "is": "a molecule of H₂O", "lengths_Å": {"O144–H145": 0.96}, "stiff_vibrations_per_cm": [1629, 3778, 3882], "bonded_neighbours_Å": {"O144": "H145 0.96, H146 0.96", "H145": "O144 0.96"}, "bader_charges_e": {"O144": -1.25, "H145": 0.62}, "homo_lumo_gap_eV": {"r²SCAN+rVV10": 7.19, "HSE06-D3(BJ)": 7.95}}, {"state": "the adsorbed complex", "is": "a minimum off the path, the lowest that was found with the gas whole, which may lie at another site", "energy_eV": -0.74, "lengths_Å": {"O144–H145": 1.0, "H145–O106": 1.64, "O144–H111": 1.76}, "bonded_neighbours_Å": {"O106": "H109 1.02, Si82 1.62", "H111": "O108 0.98", "O144": "H146 0.96, H145 1.00", "H145": "O144 1.00"}, "bader_charges_e": {"O106": -1.5, "H111": 0.68, "O144": -1.33, "H145": 0.69, "sum over the atoms from the gas": 0.01}, "gap_eV": {"r²SCAN+rVV10": 3.9, "HSE06-D3(BJ)": 4.88}, "dipole_e_Å": 1.13}, {"state": "the path's start", "is": "a minimum", "energy_eV": -0.52, "lengths_Å": {"Sn112–O144": 2.66, "H145–O106": 1.61, "H109–N127": 1.53, "O144–H145": 1.0, "O106–H109": 1.05, "Sn112–N127": 2.1}}, {"state": "the saddle", "is": "a saddle", "energy_eV": -0.52, "lengths_Å": {"Sn112–O144": 2.57, "H145–O106": 1.56, "H109–N127": 1.41, "O144–H145": 1.01, "O106–H109": 1.1, "Sn112–N127": 2.12}, "angles_deg": {"H145–O144–Sn112": 98, "N127–Sn112–O144": 77, "O144–H145–O106": 167, "H109–O106–H145": 83, "O106–H109–N127": 164, "Sn112–N127–H109": 105}, "bonded_neighbours_Å": {"O106": "H109 1.10, Si82 1.60", "H109": "O106 1.10", "Sn112": "O98 1.99, O144 2.57, N136 2.09, N127 2.12, C114 2.21", "N127": "C128 1.47, C126 1.47, Sn112 2.12", "O144": "H146 0.97, H145 1.01, Sn112 2.57", "H145": "O144 1.01"}, "bader_charges_e": {"O106": -1.5, "H109": 0.61, "Sn112": 1.99, "N127": -1.24, "O144": -1.35, "H145": 0.68}, "gap_eV": {"r²SCAN+rVV10": 3.89, "HSE06-D3(BJ)": 4.88}, "dipole_e_Å": 0.89}, {"state": "the path's end", "is": "a minimum", "energy_eV": -0.81, "lengths_Å": {"Sn112–O144": 2.16, "H145–O106": 1.02, "H109–N127": 1.04, "O144–H145": 1.54, "O106–H109": 1.69, "Sn112–N127": 2.29}, "bonded_neighbours_Å": {"O106": "H145 1.02, Si82 1.61", "H109": "N127 1.04", "Sn112": "O98 1.99, O144 2.16, N136 2.11, N127 2.29, C114 2.21", "N127": "H109 1.04, C126 1.48, C128 1.48, Sn112 2.29", "O144": "H146 0.97, Sn112 2.16", "H145": "O106 1.02"}, "bader_charges_e": {"O106": -1.52, "H109": 0.53, "Sn112": 2.06, "N127": -1.23, "O144": -1.31, "H145": 0.69}, "gap_eV": {"r²SCAN+rVV10": 3.65, "HSE06-D3(BJ)": 4.59}, "dipole_e_Å": 1.01}, {"state": "the surface after the step", "is": "a minimum", "lengths_Å": {"Sn112–O144": 2.03, "H145–O106": 0.98, "O144–H145": 1.73}, "stiff_vibrations_per_cm": [3362, 3601], "bonded_neighbours_Å": {"O106": "H145 0.98, Si82 1.61", "Sn112": "O98 1.96, O144 2.03, N136 2.06, C114 2.21", "O144": "H146 0.97, Sn112 2.03", "H145": "O106 0.98"}, "bader_charges_e": {"O106": -1.52, "Sn112": 1.97, "O144": -1.29, "H145": 0.7}, "gap_eV": {"r²SCAN+rVV10": 3.73, "HSE06-D3(BJ)": 4.69}, "band_edges_from_the_vacuum_eV": {"r²SCAN+rVV10": {"highest_filled": -5.73, "lowest_empty": -2.0}, "HSE06-D3(BJ)": {"highest_filled": -6.37, "lowest_empty": -1.68}}, "dipole_e_Å": 0.78}, {"state": "the leaving gas", "is": "a molecule of C₂H₇N", "lengths_Å": {"H109–N127": 1.01}, "bonded_neighbours_Å": {"H109": "N127 1.01", "N127": "H109 1.01, C128 1.45, C126 1.45"}, "bader_charges_e": {"H109": 0.39, "N127": -1.14}, "homo_lumo_gap_eV": {"r²SCAN+rVV10": 5.13, "HSE06-D3(BJ)": 5.61}}]}, "structures": {"about": "Positions in Å of the reacting groups and the atoms that hold them, with the vacuum along +z. The slab is periodic in its plane, so two bonded atoms may be printed a cell apart. The minima and saddles are r²SCAN+rVV10's.", "the path's start": "Si82 3.43 2.78 12.81; O98 3.29 -1.41 13.89; O106 3.15 2.22 14.29; H109 3.74 1.63 14.93; Sn112 3.50 -1.15 15.85; C114 1.87 -2.10 17.00; C126 3.45 1.53 17.20; N127 4.18 0.82 16.15; C128 5.62 1.11 16.25; H129 3.76 1.22 18.21; H130 2.37 1.37 17.10; H131 3.64 2.61 17.11; H132 6.20 0.49 15.57; H133 6.00 0.98 17.27; H134 5.78 2.16 15.98; N136 5.26 -2.27 15.93; O144 1.48 0.36 14.99; H145 2.03 1.12 14.66; H146 1.38 -0.19 14.19", "the saddle": "Si82 3.43 2.78 12.81; O98 3.31 -1.41 13.89; O106 3.15 2.21 14.28; H109 3.75 1.62 14.99; Sn112 3.49 -1.08 15.84; C114 1.89 -2.03 17.03; C126 3.48 1.62 17.18; N127 4.19 0.90 16.11; C128 5.63 1.20 16.17; H129 3.81 1.30 18.18; H130 2.40 1.46 17.09; H131 3.68 2.69 17.09; H132 6.20 0.56 15.50; H133 6.04 1.08 17.19; H134 5.79 2.24 15.87; N136 5.26 -2.17 15.96; O144 1.53 0.36 14.98; H145 2.06 1.14 14.62; H146 1.39 -0.19 14.18", "the path's end": "Si82 3.44 2.82 12.78; O98 3.36 -1.53 13.86; O106 3.25 2.28 14.29; H109 3.92 1.47 15.61; Sn112 3.22 -1.07 15.79; C114 1.68 -2.14 16.95; C126 3.29 1.53 17.53; N127 4.12 0.93 16.47; C128 5.56 1.16 16.71; H129 3.45 1.01 18.47; H130 2.24 1.46 17.25; H131 3.55 2.59 17.66; H132 6.16 0.60 15.99; H133 5.83 0.87 17.72; H134 5.76 2.23 16.58; N136 5.11 -1.94 16.08; O144 1.79 0.33 14.99; H145 2.55 1.55 14.45; H146 1.59 -0.13 14.16"}, "run_times": ["search for the lowest product with the learned potential PET-MAD and D3(BJ), 2 runs (146 to 153 atoms): 477 to 951 s each on 16 vCPUs (AMD EPYC, Intel Xeon).", "first guesses at the step's saddles with the learned potential PET-MAD and D3(BJ), 2 runs (146 to 153 atoms): 640 to 1,155 s each on 16 vCPUs (AMD EPYC).", "relaxations with a learned potential, and not DFT, 3 runs (136 to 146 atoms): 46 to 51 s each on one shared H100.", "checks of the proposed structures with the learned potential PET-MAD and D3(BJ), 3 runs (146 to 153 atoms): 82 to 409 s each on 8 vCPUs (AMD EPYC).", "search for the step's paths with the learned potential PET-MAD and D3(BJ) (146 atoms): 5,766 s on 16 vCPUs (AMD EPYC).", "searches for saddles and their ends with a learned potential, and not DFT, 3 runs (146 atoms): 18 to 373 s each on one shared H100.", "single points of a molecule or a capped cluster in HSE06-D3(BJ), ωB97M-V, r²SCAN+rVV10, in a triple-zeta basis, in PySCF, 4 runs (3 to 25 atoms): 15 to 209 s each on 8 vCPUs (AMD EPYC).", "CCSD(T) of a molecule or a capped cluster in a triple-zeta basis, with MP2 in a quadruple-zeta one, in PySCF, 2 runs (18 to 25 atoms): 366 to 1,874 s each on 16 vCPUs (AMD EPYC).", "CCSD(T) of a molecule or a capped cluster in a triple-zeta basis, with MP2 in a quadruple-zeta one, in PySCF, 2 runs (3 to 10 atoms): 9 to 26 s each on 8 vCPUs (AMD EPYC).", "single points of a molecule or a capped cluster in HSE06-D3(BJ), ωB97M-V, r²SCAN+rVV10, in a triple-zeta basis, in PySCF, 3 runs (28 atoms): 193 to 209 s each on 16 vCPUs (AMD EPYC, Intel Xeon).", "CCSD(T) of a molecule or a capped cluster in a triple-zeta basis, with MP2 in a quadruple-zeta one, in PySCF, in which at least one calculation stopped for want of memory, 3 runs (28 atoms): 87 to 110 s each on 16 vCPUs (AMD EPYC).", "CCSD(T) of a molecule or a capped cluster in a triple-zeta basis, with MP2 in a quadruple-zeta one, in PySCF, 3 runs (28 atoms): 1,707 to 2,122 s each on 32 vCPUs (AMD EPYC, Intel Xeon)."]}